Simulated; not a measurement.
{"formula": "EuZn2P2", "space_group": "P-3m1", "property": "sound speeds, the Debye temperature, and rough estimates of the thermal conductivity", "method": {"name": "Christoffel's equation for sound, starting from the crystal as relaxed in LDA", "program": "dft", "run_in": "LDA", "by_quantity": ["Debye temperature, longitudinal speed of sound, transverse speed of sound: LDA, from the elastic constants"], "in_general": "The elastic constants, from strained cells in the ground state's own method, give the speeds and the Debye temperature. Cahill's model gives the conductivity of a glass, and Slack's formula a rough one for the crystal, with no scattering calculated and the anharmonicity guessed from Poisson's ratio. In our test on 51 measured crystals, with r²SCAN's elastic constants, Slack's was typically off by a factor of 2.6, either way. The ground state's own program gives the stresses. Our own scripts fit the elastic constants to them, and apply the published formulas."}, "values": {"longitudinal_sound_speed_of_a_polycrystal_in_km/s": 4.79, "shear_sound_speed_of_a_polycrystal_in_km/s": 2.7, "Debye_mean_of_the_sound_speeds_in_km/s": 2.98, "highest_sound_speed_in_any_direction_in_km/s": 5.18, "lowest_sound_speed_in_any_direction_in_km/s": 2.3, "acoustic_impedance_of_a_polycrystal_in_MRayl": 30.2, "Debye_temperature_from_the_elastic_constants_in_K": 338, "least_lattice_thermal_conductivity_at_300_K_by_Cahill's_model_in_W/(m_K)": 0.76, "lattice_thermal_conductivity_at_300_K_by_Slack's_formula_in_W/(m_K)": null}, "structure": {"cell": {"a": 3.977, "c": 6.636}, "sites": [["Eu", "1a", 0, 0, 0], ["Zn", "2d", "1/3", "2/3", 0.3632], ["P", "2d", "1/3", "2/3", 0.7352]], "relaxed_in": "LDA", "starting_structure": "a calculated one from the Materials Project"}, "notes_on_the_results": {"notes": ["Sound, from the elastic constants by the DFT code's LDA: in a polycrystal 4.79 km/s lengthwise and 2.70 in shear, from a bulk modulus of 83.2 GPa, a shear modulus of 46.1 GPa and a density of 6.30 g/cm³. Its acoustic impedance is 30.2 MRayl.", "The three waves' speeds in km/s are 5.09, 3.15 and 2.30 along a; 4.60, 2.47 and 2.47 along c. Over all directions they range from 2.30 to 5.18.", "Debye temperature: 338 K, from a mean speed of 2.98 km/s, which is over the single crystal's directions and weights the slowest waves most.", "Cahill's model gives 0.76 W/(m K) at 300 K for the conductivity that its lattice would have as a glass, which is roughly the least that it could have.", "In LDA it is a metal, whose electrons carry and scatter heat, so Slack's estimate is left out."]}, "run_times": {"this_calculation": ["LDA relaxation in a fixed cell for the elastic constants, 5 runs (5 atoms, 2,890 k-points, spin-polarised): from 15 s (2 steps) to 1.7 min (4 steps) on 16 vCPUs (AMD EPYC), summing to 5.6 min."]}}